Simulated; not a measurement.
{"formula": "La2PaN4", "space_group": "Pbam", "property": "magnetic ground state among collinear orders", "method": {"name": "r²SCAN", "program": "dft", "known_error": "On metals with no moment on V to Ni or in an f shell in our tests, it told rightly whether a magnet has a net moment or is an antiferromagnet in 4 of 7, gave moments to 7 of 18 that have no magnetic order, and made weak magnets' moments several times too large. Its competing phases and elements may have used any of our builds. Put on one zero, their energies agreed within 0.13 meV per atom in nine of ten, but about one magnetic run in fifty ended in another state."}, "notes": ["The moments are spins alone, and a site's is that within a sphere whose radius is about 0.4 of its atom's shortest bond.", "A label such as N2 counts that element's sites, in the structure's order.", "The values with spin–orbit coupling rest on a further run, with no atom moved and the spins started along c. All the others leave it out.", "Few compounds of Pa have been made, so a missing competing phase is likelier than usual.", "DFT can miss strong correlation in the 5f bands of protactinium, so the real states at the Fermi level may be quite different.", "r²SCAN can give a metal moments that are too large, or that the real one lacks, and can choose the wrong order."], "caution": "Some of these results are doubtful; see the notes after them.", "values": {"magnetic_order": "antiferromagnetic", "kind_of_order_is_decided_in_this_method": false, "net_moment_μB_per_formula_unit": 0.0, "site_moments_μB": {"Pa": [0.14, -0.14], "N2": [0.25, -0.25]}, "with_spin_orbit": {"sizes_of_spin_moments_μB": {"N": {"from": 0.01, "to": 0.21}}}, "without_it_on_the_same_k_points": {"sizes_of_spin_moments_μB": {"N": {"from": 0.0, "to": 0.25}}}, "list_of_orders": [{"order": "the ground state's order (spins opposed in none of the N2–N2 pairs at 3.32 Å and all at 3.67 Å)", "energy_meV_per_magnetic_atom": -1.2}, {"order": "parallel spins", "energy_meV_per_magnetic_atom": 0}, {"order": "spins opposed in half of the N2–N2 pairs at 3.32 Å and none at 3.67 Å", "energy_meV_per_magnetic_atom": 1.2}, {"order": "spins opposed in all of the N2–N2 pairs at 3.32 Å and all at 3.67 Å", "energy_meV_per_magnetic_atom": 1.2}]}, "structure": {"cell": {"a": 6.152, "b": 10.344, "c": 3.674}, "sites": [["La", "4g", 0.0592, 0.3257, 0], ["Pa", "2b", 0, 0, 0.5], ["N", "4g", 0.2289, 0.0415, 0], ["N", "4h", 0.1427, 0.8099, 0.5]], "relaxed_in": "r²SCAN", "starting_structure": "a calculated one from the Alexandria database"}, "ground_state": {"method": "r²SCAN", "program": "dft", "energy_above_hull_meV_per_atom": 72}, "notes_on_the_results": {"notes": ["By their coarse meshes of k-points, the list's energies can be several meV off.", "The magnetic order is undecided, since the lowest states are too close to rank with confidence. One of them has a net moment of 1.0 μB per formula unit, and the values are for another. Spins are opposed in all of the Pa–Pa pairs at 3.67 Å. The spins form alternating (001) layers, 3.7 Å apart.", "This is the lowest state found from 15 collinear starts. The list's distances and energies, per Pa, are from rougher runs with fewer k-points, on the structure relaxed from parallel spins. With the full k-points, and relaxed only where that promised a gain, this state lies 0.9 meV per Pa below parallel spins. Relaxing this order promised next to no gain, so its structure is the one to which the parallel start relaxed. The list leaves out further states, from +2.8 up.", "The ground state's bands, in r²SCAN, touch or overlap only slightly, and that functional can close a real gap.", "Spin–orbit coupling takes the ground state's density of states at the Fermi level from 0.19 to 0.24 per eV per atom."]}}